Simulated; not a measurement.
{"material": "Na(110) on Ni₂Si(101) (Co₂Si structure)", "family": "metal films on silicides and a germanide", "design": {"metal": "Na(110)", "substrate": "Ni2Si(101)"}, "interface": "Na(110) on Ni₂Si(101) (Co₂Si structure)", "metal_structure": "bcc", "model": "A clean film on a clean face, at 0 K. It is strained to a common cell with at least six of its atoms to a layer, and never to a smaller one or a multiple of that, even where the two lattices match, so it usually meets the face at many different sites. The work of adhesion is the work to part them, or twice the metal's surface energy if that is less. The contact angle follows from it by the Young–Dupré equation.", "method": "r²SCAN+rVV10 with PAW at 450 eV, in the DFT code. The learned potential PET-MAD searched for the face's reconstruction and the film's placing, and DFT relaxed the lowest that it found, with the ceramic's lower half held and the film's outer layers rigid. There is no dipole correction. Each material's crystal and surface energy, and an insulator's band edges, were calculated once beforehand, and aren't among this design's timed runs.", "check_against_measurements": {"summary": "No measurement of wetting was found for these crystals, so the values are unchecked. On insulating oxides and halides, the same method's changes were 0.73 J/m² off, against 0.84 for predicting none.", "properties": {}}, "known_limit": "The work to part is the strained film's, while the metal's surface energy is the unstrained one. The contact angle, the cap on the work of adhesion and any interface energy therefore mix the two, and may be biased where the strain changes the film's area by over 5%, as it does in this cell. The size of that bias wasn't calculated.", "caution": "Some of these results are doubtful; see the notes after them.", "work_of_adhesion_J_per_m2": 0.53, "work_to_part_J_per_m2": 1.61, "work_to_part_before_sides_relax_J_per_m2": 1.73, "work_to_part_by_PET_MAD_J_per_m2": 1.43, "given_back_as_sides_relax_J_per_m2": {"film": 0.08, "ceramic": 0.05}, "contact_angle_degrees": 0, "metal_surface_energy_J_per_m2": 0.26, "ceramic_surface_energy_mean_of_both_faces_J_per_m2": 2.36, "first_layer_above_highest_ceramic_atom_angstrom": 1.97, "first_layer_to_nearest_ceramic_atom": {"Na–Si": {"least_angstrom": 2.82, "mean_angstrom": 2.97, "film_atoms": 8, "film_atoms_near_the_least": 7, "near_means_within_angstrom": 0.35}, "Na–Ni": {"least_angstrom": 2.83, "mean_angstrom": 2.98, "film_atoms": 8, "film_atoms_near_the_least": 8, "near_means_within_angstrom": 0.35}}, "in_the_top_angstrom_of_a_cell_of_the_bare_face": "2 Si and 3 Ni", "area_angstrom2": 94.7, "film_principal_strains": [0.0152, -0.0694], "angle_as_laid_between_film_shortest_in_plane_bond_and_face_shortest_repeat_degrees": 37.6, "k_mesh": [3, 3, 1], "crystals": ["Ni₂Si is indexed in Pnma, with a = 4.908 Å, b = 3.693 Å, c = 6.997 Å, as DFT relaxed it. It started from the Crystallography Open Database's entry 2310985, which PET-MAD relaxed first."], "structure_relaxed_by_PET_MAD": {"cell_angstrom": [[-8.547, 0.0, 0.0], [0.0, -11.08, 0.0], [0.0, 0.0, 33.367]], "elements": ["Si", "Si", "Si", "Ni", "Ni", "Ni", "Ni", "Ni", "Ni", "Ni", "Ni", "Ni", "Si", "Si", "Si", "Ni", "Ni", "Ni", "Ni", "Ni", "Ni", "Si", "Si", "Si", "Ni", "Ni", "Ni", "Ni", "Ni", "Ni", "Ni", "Ni", "Ni", "Si", "Si", "Si", "Si", "Si", "Si", "Ni", "Ni", "Ni", "Ni", "Ni", "Ni", "Ni", "Ni", "Ni", "Si", "Si", "Si", "Ni", "Ni", "Ni", "Ni", "Ni", "Ni", "Si", "Si", "Si", "Ni", "Ni", "Ni", "Ni", "Ni", "Ni", "Ni", "Ni", "Ni", "Si", "Si", "Si", "Si", "Si", "Si", "Ni", "Ni", "Ni", "Ni", "Ni", "Ni", "Ni", "Ni", "Ni", "Si", "Si", "Si", "Ni", "Ni", "Ni", "Ni", "Ni", "Ni", "Si", "Si", "Si", "Ni", "Ni", "Ni", "Ni", "Ni", "Ni", "Ni", "Ni", "Ni", "Si", "Si", "Si", "Na", "Na", "Na", "Na", "Na", "Na", "Na", "Na", "Na", "Na", "Na", "Na", "Na", "Na", "Na", "Na", "Na", "Na", "Na", "Na", "Na", "Na", "Na", "Na", "Na", "Na", "Na", "Na", "Na", "Na", "Na", "Na"], "positions_angstrom": [[-4.565, -6.465, 5.5], [-4.565, -2.772, 5.5], [-4.565, -10.158, 5.5], [-2.954, -4.619, 5.728], [-2.954, -0.926, 5.728], [-2.954, -8.312, 5.728], [-6.806, -6.465, 6.047], [-6.806, -2.772, 6.047], [-6.806, -10.158, 6.047], [-0.358, -4.619, 5.968], [-0.358, -0.926, 5.968], [-0.358, -8.312, 5.968], [-1.615, -6.465, 5.98], [-1.615, -2.772, 5.98], [-1.615, -10.159, 5.98], [-5.164, -4.618, 6.659], [-5.164, -0.925, 6.659], [-5.164, -8.312, 6.659], [-3.466, -6.464, 7.516], [-3.466, -2.771, 7.516], [-3.466, -10.158, 7.516], [-7.253, -4.617, 7.457], [-7.253, -0.924, 7.457], [-7.253, -8.311, 7.457], [-0.068, -6.464, 7.761], [-0.068, -2.771, 7.761], [-0.068, -10.157, 7.761], [-1.872, -4.617, 7.993], [-1.872, -0.924, 7.993], [-1.872, -8.31, 7.993], [-5.942, -6.464, 8.396], [-5.942, -2.771, 8.396], [-5.942, -10.157, 8.396], [-4.159, -4.617, 8.668], [-4.159, -0.924, 8.668], [-4.159, -8.31, 8.668], [-1.65, -6.463, 9.381], [-1.65, -2.77, 9.381], [-1.65, -10.157, 9.381], [-8.43, -4.617, 9.55], [-8.43, -0.924, 9.55], [-8.43, -8.31, 9.55], [-3.958, -6.463, 10.061], [-3.958, -2.77, 10.061], [-3.958, -10.157, 10.061], [-5.89, -4.617, 10.109], [-5.89, -0.924, 10.109], [-5.89, -8.31, 10.109], [-7.248, -6.463, 10.306], [-7.248, -2.77, 10.306], [-7.248, -10.156, 10.306], [-2.325, -4.616, 10.574], [-2.325, -0.923, 10.574], [-2.325, -8.31, 10.574], [-0.705, -6.459, 11.462], [-0.705, -2.772, 11.462], [-0.703, -10.156, 11.458], [-4.294, -4.614, 11.78], [-4.287, -0.926, 11.78], [-4.286, -8.304, 11.78], [-5.658, -6.459, 11.952], [-5.658, -2.77, 11.952], [-5.652, -10.155, 11.944], [-7.593, -4.614, 11.971], [-7.592, -0.923, 11.969], [-7.592, -8.307, 11.969], [-3.086, -6.451, 12.451], [-3.086, -2.778, 12.452], [-3.082, -10.156, 12.439], [-1.348, -4.614, 12.698], [-1.345, -0.928, 12.688], [-1.345, -8.302, 12.688], [-7.467, -6.456, 13.355], [-7.466, -2.77, 13.357], [-7.445, -10.154, 13.357], [-5.688, -4.613, 13.682], [-5.683, -0.92, 13.67], [-5.684, -8.309, 13.668], [-1.208, -6.467, 14.093], [-1.21, -2.762, 14.094], [-1.194, -10.155, 14.055], [-3.052, -4.613, 14.243], [-3.082, -0.924, 14.2], [-3.083, -8.304, 14.196], [-4.386, -6.452, 14.563], [-4.385, -2.773, 14.567], [-4.388, -10.152, 14.553], [-8.12, -4.612, 14.556], [-8.089, -0.919, 14.548], [-8.089, -8.307, 14.546], [-6.458, -6.475, 15.41], [-6.456, -2.748, 15.414], [-6.448, -10.153, 15.424], [-1.471, -4.611, 15.968], [-1.462, -0.92, 15.851], [-1.463, -8.303, 15.849], [-2.758, -6.47, 16.129], [-2.759, -2.753, 16.134], [-2.733, -10.151, 16.082], [-4.786, -4.615, 16.05], [-4.794, -0.914, 16.029], [-4.796, -8.298, 16.023], [-0.141, -6.456, 16.392], [-0.143, -2.764, 16.389], [-0.158, -10.151, 16.34], [-7.04, -4.611, 16.589], [-7.1, -0.896, 16.644], [-7.099, -8.327, 16.641], [-10.326, -7.927, 18.624], [-8.497, -4.464, 18.998], [-10.415, -12.291, 18.623], [-7.79, -10.143, 19.036], [-5.558, -6.587, 18.351], [-11.593, -4.628, 18.488], [-5.48, -13.688, 18.324], [-13.233, -10.115, 18.236], [-12.285, -7.218, 21.755], [-10.25, -4.398, 22.059], [-12.377, -12.755, 21.773], [-10.234, -10.028, 21.916], [-8.078, -7.212, 21.76], [-5.861, -4.489, 21.835], [-8.009, -12.774, 21.792], [-5.865, -9.943, 22.026], [-10.188, -7.174, 24.89], [-8.051, -4.404, 24.89], [-10.188, -12.714, 24.89], [-8.051, -9.944, 24.89], [-5.915, -7.174, 24.89], [-12.325, -4.404, 24.89], [-5.915, -12.714, 24.89], [-12.325, -9.944, 24.89], [-12.325, -7.174, 27.867], [-10.188, -4.404, 27.867], [-12.325, -12.714, 27.867], [-10.188, -9.944, 27.867], [-8.051, -7.174, 27.867], [-5.915, -4.404, 27.867], [-8.051, -12.714, 27.867], [-5.915, -9.944, 27.867]]}, "structure_relaxed_by_DFT": {"cell_angstrom": [[-8.547, 0.0, 0.0], [0.0, -11.08, 0.0], [0.0, 0.0, 33.367]], "elements": ["Si", "Si", "Si", "Ni", "Ni", "Ni", "Ni", "Ni", "Ni", "Ni", "Ni", "Ni", "Si", "Si", "Si", "Ni", "Ni", "Ni", "Ni", "Ni", "Ni", "Si", "Si", "Si", "Ni", "Ni", "Ni", "Ni", "Ni", "Ni", "Ni", "Ni", "Ni", "Si", "Si", "Si", "Si", "Si", "Si", "Ni", "Ni", "Ni", "Ni", "Ni", "Ni", "Ni", "Ni", "Ni", "Si", "Si", "Si", "Ni", "Ni", "Ni", "Ni", "Ni", "Ni", "Si", "Si", "Si", "Ni", "Ni", "Ni", "Ni", "Ni", "Ni", "Ni", "Ni", "Ni", "Si", "Si", "Si", "Si", "Si", "Si", "Ni", "Ni", "Ni", "Ni", "Ni", "Ni", "Ni", "Ni", "Ni", "Si", "Si", "Si", "Ni", "Ni", "Ni", "Ni", "Ni", "Ni", "Si", "Si", "Si", "Ni", "Ni", "Ni", "Ni", "Ni", "Ni", "Ni", "Ni", "Ni", "Si", "Si", "Si", "Na", "Na", "Na", "Na", "Na", "Na", "Na", "Na", "Na", "Na", "Na", "Na", "Na", "Na", "Na", "Na", "Na", "Na", "Na", "Na", "Na", "Na", "Na", "Na", "Na", "Na", "Na", "Na", "Na", "Na", "Na", "Na"], "positions_angstrom": [[-4.565, -6.465, 5.5], [-4.565, -2.772, 5.5], [-4.565, -10.158, 5.5], [-2.954, -4.619, 5.728], [-2.954, -0.926, 5.728], [-2.954, -8.312, 5.728], [-6.806, -6.465, 6.047], [-6.806, -2.772, 6.047], [-6.806, -10.158, 6.047], [-0.358, -4.619, 5.968], [-0.358, -0.926, 5.968], [-0.358, -8.312, 5.968], [-1.615, -6.465, 5.98], [-1.615, -2.772, 5.98], [-1.615, -10.159, 5.98], [-5.164, -4.618, 6.659], [-5.164, -0.925, 6.659], [-5.164, -8.312, 6.659], [-3.466, -6.464, 7.516], [-3.466, -2.771, 7.516], [-3.466, -10.158, 7.516], [-7.253, -4.617, 7.457], [-7.253, -0.924, 7.457], [-7.253, -8.311, 7.457], [-0.068, -6.464, 7.761], [-0.068, -2.771, 7.761], [-0.068, -10.157, 7.761], [-1.872, -4.617, 7.993], [-1.872, -0.924, 7.993], [-1.872, -8.31, 7.993], [-5.942, -6.464, 8.396], [-5.942, -2.771, 8.396], [-5.942, -10.157, 8.396], [-4.159, -4.617, 8.668], [-4.159, -0.924, 8.668], [-4.159, -8.31, 8.668], [-1.65, -6.463, 9.381], [-1.65, -2.77, 9.381], [-1.65, -10.157, 9.381], [-8.43, -4.617, 9.55], [-8.43, -0.924, 9.55], [-8.43, -8.31, 9.55], [-3.958, -6.463, 10.061], [-3.958, -2.77, 10.061], [-3.958, -10.157, 10.061], [-5.89, -4.617, 10.109], [-5.89, -0.924, 10.109], [-5.89, -8.31, 10.109], [-7.248, -6.463, 10.306], [-7.248, -2.77, 10.306], [-7.248, -10.156, 10.306], [-2.325, -4.616, 10.574], [-2.325, -0.923, 10.574], [-2.325, -8.31, 10.574], [-0.713, -6.46, 11.452], [-0.713, -2.772, 11.452], [-0.711, -10.156, 11.448], [-4.296, -4.615, 11.73], [-4.29, -0.926, 11.734], [-4.29, -8.305, 11.734], [-5.657, -6.46, 11.93], [-5.658, -2.771, 11.93], [-5.654, -10.156, 11.922], [-7.611, -4.615, 11.977], [-7.611, -0.926, 11.973], [-7.611, -8.306, 11.973], [-3.117, -6.452, 12.477], [-3.118, -2.778, 12.478], [-3.117, -10.155, 12.468], [-1.367, -4.616, 12.666], [-1.366, -0.926, 12.656], [-1.365, -8.305, 12.656], [-7.412, -6.459, 13.349], [-7.412, -2.772, 13.349], [-7.403, -10.156, 13.342], [-5.634, -4.614, 13.652], [-5.629, -0.919, 13.639], [-5.631, -8.312, 13.638], [-1.148, -6.469, 14.055], [-1.149, -2.762, 14.055], [-1.143, -10.155, 14.026], [-2.994, -4.615, 14.246], [-3.028, -0.925, 14.209], [-3.027, -8.305, 14.209], [-4.346, -6.455, 14.572], [-4.343, -2.775, 14.579], [-4.341, -10.154, 14.581], [-8.086, -4.615, 14.532], [-8.056, -0.921, 14.522], [-8.056, -8.31, 14.52], [-6.437, -6.479, 15.372], [-6.435, -2.751, 15.371], [-6.428, -10.155, 15.364], [-1.422, -4.615, 15.955], [-1.416, -0.926, 15.842], [-1.415, -8.304, 15.842], [-2.712, -6.47, 16.107], [-2.711, -2.761, 16.115], [-2.684, -10.154, 16.082], [-4.766, -4.618, 16.015], [-4.783, -0.927, 16.0], [-4.786, -8.298, 15.998], [-0.111, -6.461, 16.377], [-0.109, -2.765, 16.372], [-0.123, -10.155, 16.323], [-6.99, -4.615, 16.548], [-7.045, -0.892, 16.595], [-7.047, -8.338, 16.593], [-10.399, -7.983, 18.608], [-8.517, -4.492, 18.971], [-10.428, -12.283, 18.608], [-7.805, -10.145, 19.016], [-5.562, -6.594, 18.357], [-11.596, -4.637, 18.446], [-5.494, -13.704, 18.322], [-13.223, -10.137, 18.194], [-12.276, -7.209, 21.704], [-10.263, -4.395, 22.003], [-12.397, -12.757, 21.693], [-10.221, -10.042, 21.889], [-8.088, -7.218, 21.658], [-5.877, -4.5, 21.788], [-7.991, -12.781, 21.692], [-5.85, -9.93, 21.965], [-10.189, -7.177, 24.869], [-8.052, -4.408, 24.869], [-10.189, -12.717, 24.869], [-8.052, -9.947, 24.869], [-5.915, -7.177, 24.869], [-12.325, -4.408, 24.869], [-5.915, -12.717, 24.869], [-12.325, -9.947, 24.869], [-12.325, -7.177, 27.845], [-10.189, -4.407, 27.845], [-12.325, -12.717, 27.845], [-10.189, -9.947, 27.845], [-8.052, -7.177, 27.845], [-5.915, -4.407, 27.845], [-8.052, -12.717, 27.845], [-5.915, -9.947, 27.845]]}, "work_of_adhesion_is_capped": "The calculated work to part is larger than the metal's own work of cohesion, so the work of adhesion is the latter. The work to part is the interface's, and a margin of under about 0.1 J/m² doesn't settle which would break first.", "notes_on_the_results": {"warnings": ["The first layer's atoms have moved sideways against one another by 0.7 Å in rms, so that layer has turned or rearranged under the rest of the film, and the results are for that structure. In PET-MAD this placing takes 1.43 J/m² to part, against a median of 1.42 for all 16."]}, "run_times": ["search of a film's placings with PET-MAD (140 atoms): 92 s on 16 vCPUs (AMD EPYC).", "r²SCAN+rVV10 relaxation of a slab, 5 runs (32 to 140 atoms): 17 to 475 s each on 16 vCPUs (AMD EPYC)."]}